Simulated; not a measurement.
{"formula": "VO(SO4)·3H2O", "space_group": "P2_1/c", "property": "band gap", "method": {"name": "HSE06, without phonons or spin–orbit coupling", "program": "dft", "known_error": "In our tests on seven magnetic oxides of Ti or V, HSE06's gap was 0.9 to 2.2 eV wider than the measured one."}, "notes": ["Excitations within a partly filled d shell can absorb light far below this gap.", "Coordinates of k are in the reciprocal axes of the conventional cell.", "The remaining notes are on the crystal's structure and ground state.", "r²SCAN+U+rVV10 can choose the wrong magnetic order, or give one to a crystal that really has none.", "A U can give moments to a compound with one d electron that really has none, as it does the metal SrVO₃, and VO₂, whose ions really pair."], "caution": "The crystal's structure or ground state is in some doubt; see the notes after the results.", "structure": {"cell": {"a": 7.283, "b": 7.296, "c": 12.02, "beta": 108.91}, "sites": [["V", "4e", 0.1937, 0.2217, 0.1257], ["H", "4e", 0.0272, 0.0134, 0.3774], ["H", "4e", 0.1489, 0.5237, 0.2431], ["H", "4e", 0.3135, 0.5156, 0.0209], ["H", "4e", 0.3279, 0.1544, 0.4449], ["H", "4e", 0.4325, 0.7583, 0.3239], ["H", "4e", 0.4831, 0.7136, 0.7074], ["S", "4e", 0.261, 0.6403, 0.488], ["O", "4e", 0.0688, 0.6955, 0.4961], ["O", "4e", 0.1035, 0.0335, 0.6649], ["O", "4e", 0.1783, 0.0942, 0.2287], ["O", "4e", 0.2449, 0.096, 0.4836], ["O", "4e", 0.2612, 0.6492, 0.3664], ["O", "4e", 0.3058, 0.049, 0.0339], ["O", "4e", 0.4088, 0.7334, 0.0634], ["O", "4e", 0.4699, 0.1877, 0.7073]], "relaxed_in": "r²SCAN+U+rVV10 (U = 1 eV on V)", "starting_structure": "a measured one from the Crystallography Open Database"}, "values": {"band_gap_eV": 4.54, "gap_type": "direct", "valence_top_at": "zone-boundary point k = (0.5, 0.5, 0)", "conduction_bottom_at": "zone-boundary point k = (0.5, 0.5, 0)", "least_direct_gap_eV": 4.54, "sizes_of_the_largest_moments_within_atomic_spheres_μB": {"V": 0.72, "O": 0.12}}, "ground_state": {"method": "r²SCAN+U+rVV10", "program": "dft", "energy_above_hull_meV_per_atom": 2, "band_gap_eV": 2.84, "magnetic_order": "ferromagnetic", "kind_of_order_is_decided_in_this_method": false}, "notes_on_the_results": {"notes": ["Both edges belong to the majority spin.", "The valence bands are as high at the zone-boundary point k = (0.5, 0.5, −0.5), to within 0.01 eV.", "The remaining notes are on the crystal's structure and ground state.", "The magnetic order is undecided, since the lowest states are too close to rank with confidence."]}, "run_times": {"this_property": ["HSE06 single point with band energies (64 atoms, 12 k-points, bands at 6 k-points, spin-polarised): 83 s on 16 vCPUs (AMD EPYC)."]}}